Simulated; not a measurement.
{"formula": "Cs4NaCe3Te8", "space_group": "R-3m", "property": "band gap", "method": {"name": "HSE06, without phonons or spin–orbit coupling", "program": "dft", "known_error": "In our tests HSE06 left no gap in two magnets that are measured to have one of about 1 eV or more."}, "notes": ["The calculation keeps the crystal's symmetry, so it could miss a gap that needs orbitals or charges to order, or atoms to pair.", "The remaining notes are on the crystal's structure and ground state.", "r²SCAN leaves the 4f electron of trivalent Ce at the Fermi level, which can make an insulator a metal. A partly filled 4f shell has several states in r²SCAN, and a calculation can end in one that is up to 0.1 eV per atom above the lowest.", "r²SCAN+rVV10 can give a metal moments that are too large, or that the real one lacks, and can choose the wrong order."], "caution": "Some of these results are doubtful; see the notes after them.", "structure": {"cell": {"a": 9.272, "c": 26.348}, "sites": [["Cs", "3a", 0, 0, 0], ["Cs", "9e", 0.5, 0, 0], ["Na", "3b", 0, 0, 0.5], ["Ce", "9d", 0.5, 0, 0.5], ["Te", "6c", 0, 0, 0.2314], ["Te", "18h", 0.1601, 0.8399, 0.1031]], "relaxed_in": "r²SCAN+rVV10", "starting_structure": "a calculated one from the Alexandria database"}, "values": {"band_gap_eV": 0.0, "sizes_of_the_largest_moments_within_atomic_spheres_μB": {"Ce": 1.01, "Te": 0.21}}, "ground_state": {"method": "r²SCAN+rVV10", "program": "dft", "energy_above_hull_meV_per_atom": 60, "band_gap_eV": 0.0, "band_gap_with_spin_orbit_eV": 0.0, "magnetic_order": "antiferromagnetic", "kind_of_order_is_decided_in_this_method": false}, "notes_on_the_results": {"notes": ["The moments change markedly in HSE06: one on Ce is 0.83 μB, against 0.00 μB in r²SCAN+rVV10.", "HSE06's run for the gap ends with other moments than the ground state's: the net moment per formula unit goes from 0.00 to 1.00 μB and the moment on one Ce goes from 0.00 to 0.83 μB.", "The remaining notes are on the crystal's structure and ground state.", "The magnetic order is undecided, since the lowest states are too close to rank with confidence.", "In its magnetic order, a distortion shifts atoms by up to 0.03 Å, which is averaged out in the structure that is given.", "The ground state's Fermi level lies less than 0.1 eV below a gap of about 0.4 eV, with 2 holes between them for every 32 atoms."]}, "run_times": {"this_property": ["HSE06 single point with band energies, 2 runs (32 atoms, 4 k-points, bands at 8 k-points, spin-polarised): 3.1 to 3.2 h each on 32 vCPUs (Intel Xeon).", "PBEsol+U single point, with its SCF unconverged, 2 runs (32 atoms, 4 k-points, spin-polarised): 6.1 to 20 min each on 4 vCPUs (Intel Xeon).", "PBEsol+U single point (32 atoms, 4 k-points, spin-polarised): 30 min on 16 vCPUs (Intel Xeon).", "PBEsol+U single point (32 atoms, 4 k-points, spin-polarised): 4.0 min on 4 vCPUs (Intel Xeon).", "PBEsol+U search for the lowest filling of the orbitals (32 atoms, 4 k-points, spin-polarised, light settings): 17 min on 16 vCPUs (Intel Xeon).", "Together these used 219 vCPU-hours."]}}